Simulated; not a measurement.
{"material": "amorphous SiO₂/largely crystalline HfO₂ with an oxide layer of 75% Pb and 25% Ce", "family": "dipole layers between amorphous silica and largely crystalline hafnia", "design": {"dopant": "Pb", "codopant": "Ce", "share": 25}, "added_cations_1e14_per_cm2": {"Ce": 1.81, "Pb": 5.44}, "method": "Learned potentials made this structure. NEP89 quenched the two films, and PET-MAD relaxed them, and then, with every mass set to 25 u, melted the middle of the stack at 5000 K, held it at 3200 K for 4.5 ps, cooled it to 1400 K in 9 ps and then to 100 K, and relaxed it. r²SCAN at 500 eV (PAW, Γ point, dipole correction) then relaxed it for up to 12 steps, towards 0.12 eV/Å. Atoms tagged 0 stayed where the potentials put them, and those tagged 2 moved as one body. The undoped stacks' and crystalline oxides' values were calculated beforehand in the DFT code, with the same PAW files. A threshold shift is the vacuum step of a blank, which is the same stack with a layer of HfO₂, less this stack's.", "check_against_measurements": "This method missed its check: for six elements, differences between mean shifts were 0.32 V off, where 0.25 was allowed and predicting no change gives 0.44. That supports a large change's direction, and not its size. The other quantities are unchecked. No measured shift was compared for Ce. No measured shift was compared for Pb.", "limits": "There is no silicon channel, gate metal or fixed charge, and the layer was put at the interface by hand. The potentials have no explicit long-range electrostatics. PET-MAD's energies favour large dipoles more than r²SCAN's do, so it probably exaggerates differences between layers. The slab's free faces can set its gap. The melt's height is fixed by an assumed volume for each oxide, which the added thickness mostly repeats.", "note": "This is one small glass. Its step scatters from glass to glass by 0.6 to 1.2 V, depending on the layer, so only the mean of many is a prediction. A state's shares are as the DFT code divides it among the atoms, and another division would give other shares.", "zero_of_the_shifts": "The blank only adds HfO₂ to HfO₂, which should shift nothing, yet its vacuum step lies 0.26 ± 0.05 V from that of the stack with no layer, for an unknown cause. So the zero of these shifts is unsure by about that much, and those from the blank were mostly more negative than the measured ones.", "threshold_shift_of_all_cells_V": {"mean": -0.707, "standard_error": 0.065, "cells": 122, "mean_from_the_stack_with_no_layer": -0.448}, "r2SCAN": {"vacuum_step_hafnia_less_silica_eV": -1.619, "slab_gap_eV": 1.502, "highest_filled_state_shares": {"O": 0.69, "Si": 0.02, "Hf": 0.01, "Pb": 0.26, "Ce": 0.01}, "lowest_empty_state_shares": {"O": 0.04, "Si": 0.0, "Hf": 0.0, "Pb": 0.0, "Ce": 0.95}, "threshold_shift_V": 0.852, "largest_force_left_eV_per_angstrom": 0.085, "dopants": {"Ce": {"effective_coordination_number": 5.66, "oxygen_bond_angstrom": 2.244, "share_of_its_oxygens_on_Si": 0.17, "share_of_its_oxygens_on_Hf": 0.75}, "Pb": {"effective_coordination_number": 3.55, "oxygen_bond_angstrom": 2.358, "share_of_its_oxygens_on_Si": 0.62, "share_of_its_oxygens_on_Hf": 0.5}}, "Si_O_Si_bridges": 42, "oxygens_on_one_Si": 12, "O_O_bonds": 0}, "structure_from_the_learned_potentials": {"cell_angstrom": [10.5, 10.5, 30.0], "elements": "O Si Si O O Si Si O O Si O O O O O O Si Si O O O O O Si O O O O O Si O O Si Si Si O O O O O Si O Si O O Si O Si O O O O O O Si Si Si O Si O Si O O O O O Si Si Si O O O O O Hf O O O O O Hf O Hf O Hf O O O O Hf O O O O O Hf O Hf Hf O Hf O O Hf Hf O O O O Hf O O Hf O O Hf Hf O Hf Hf O Hf Hf O O O Hf O O O O Hf O Hf O O Hf Hf O O O O O O O O O Pb O Pb O Pb Pb Ce O Pb O O O Ce Pb O", "tags": "100010010110110111110011000011111010011100101100100110011100101100100111222212212121221211222221122221211212112212211212111111212112211222111111111111111111111111", "positions_angstrom": [[10.105, 2.845, 13.297], [0.858, 0.258, 6.729], [0.683, 7.931, 6.381], [0.767, 7.976, 8.011], [7.669, 2.28, 12.838], [5.648, 7.048, 6.636], [1.409, 3.101, 6.794], [2.872, 6.908, 10.749], [6.904, 7.275, 5.583], [3.764, 1.591, 11.736], [0.565, 10.288, 12.414], [8.52, 2.298, 8.256], [7.157, 1.548, 10.357], [5.279, 1.61, 12.213], [2.857, 6.079, 8.101], [3.057, 0.156, 12.09], [1.433, 7.566, 14.183], [6.806, 1.261, 11.907], [9.895, 8.703, 9.791], [1.888, 9.197, 10.346], [10.346, 3.455, 6.536], [1.143, 9.414, 5.847], [2.97, 2.586, 12.753], [8.823, 3.406, 12.47], [4.306, 6.373, 5.98], [8.108, 4.556, 7.035], [7.948, 8.412, 7.668], [8.141, 2.042, 5.783], [7.631, 7.873, 10.903], [7.904, 2.793, 9.681], [9.744, 6.681, 11.484], [1.066, 2.283, 10.895], [4.376, 6.773, 11.454], [8.178, 8.204, 6.047], [6.492, 8.958, 11.087], [1.36, 10.481, 8.252], [1.685, 6.778, 5.853], [3.533, 1.993, 10.182], [6.224, 9.565, 9.615], [2.21, 8.243, 12.89], [8.206, 0.493, 6.337], [6.148, 6.028, 7.784], [5.11, 10.111, 16.14], [6.993, 0.261, 7.432], [6.125, 10.106, 19.009], [1.895, 9.504, 11.922], [1.627, 2.932, 8.381], [8.802, 3.104, 6.86], [8.477, 7.39, 13.946], [5.395, 8.51, 7.365], [6.852, 3.969, 9.286], [3.959, 10.115, 14.96], [4.857, 5.86, 10.137], [9.749, 0.4, 6.851], [2.838, 5.842, 6.507], [2.16, 2.882, 9.895], [9.001, 7.36, 10.201], [4.45, 6.095, 12.883], [6.639, 9.308, 8.1], [1.596, 1.596, 6.161], [9.392, 6.402, 13.058], [2.412, 4.269, 6.221], [5.139, 8.244, 11.622], [8.908, 3.391, 10.837], [9.667, 7.594, 5.858], [8.064, 9.692, 5.342], [3.261, 5.767, 9.644], [0.899, 9.18, 9.102], [7.376, 5.182, 8.352], [8.488, 6.163, 9.155], [4.909, 1.024, 16.977], [2.582, 4.412, 10.156], [4.587, 6.575, 22.846], [4.257, 8.324, 24.657], [3.109, 10.075, 24.232], [7.066, 4.825, 24.611], [8.471, 4.805, 20.732], [9.51, 8.328, 24.655], [7.109, 10.078, 22.652], [1.573, 1.456, 14.832], [0.445, 1.325, 23.125], [8.454, 8.306, 20.53], [5.702, 4.824, 23.133], [5.922, 6.394, 19.003], [3.112, 3.074, 24.229], [1.814, 4.83, 24.608], [0.719, 8.768, 14.973], [7.115, 6.569, 22.65], [8.761, 10.276, 18.951], [7.399, 10.089, 20.538], [4.585, 3.075, 22.838], [4.583, 10.078, 22.847], [9.836, 6.578, 22.842], [1.812, 1.325, 24.598], [9.509, 4.83, 24.658], [1.945, 9.919, 20.541], [8.781, 2.981, 18.951], [8.365, 6.575, 24.235], [5.7, 1.327, 23.136], [9.507, 1.321, 24.653], [8.363, 3.076, 24.24], [3.826, 4.55, 17.345], [1.859, 3.079, 22.645], [2.002, 3.226, 20.545], [4.633, 4.748, 19.22], [7.115, 3.076, 22.653], [5.947, 4.768, 21.003], [9.835, 3.079, 22.849], [0.63, 8.294, 20.944], [9.93, 1.344, 19.45], [9.829, 10.075, 22.837], [7.068, 8.325, 24.603], [9.876, 4.79, 19.198], [1.859, 10.072, 22.644], [1.864, 6.574, 22.645], [7.327, 3.097, 20.52], [7.297, 6.522, 20.502], [4.254, 1.33, 24.657], [1.115, 1.655, 12.823], [3.111, 6.574, 24.233], [6.046, 3.182, 18.917], [4.987, 1.355, 18.976], [1.999, 6.622, 20.482], [10.118, 4.997, 17.091], [3.595, 2.74, 19.512], [8.592, 1.357, 20.926], [0.45, 4.829, 23.13], [0.781, 3.097, 18.946], [1.816, 8.327, 24.602], [8.659, 4.904, 13.078], [0.384, 6.382, 13.773], [8.363, 10.074, 24.234], [7.066, 1.329, 24.612], [9.782, 8.384, 18.975], [8.629, 6.45, 18.874], [4.256, 4.821, 24.652], [0.449, 8.329, 23.127], [5.698, 8.326, 23.133], [0.942, 1.334, 20.948], [6.549, 9.72, 15.589], [6.01, 8.311, 21.001], [5.993, 1.364, 20.921], [0.655, 4.852, 20.92], [3.51, 0.018, 19.477], [1.755, 4.027, 15.625], [4.534, 8.85, 17.077], [3.273, 6.567, 18.796], [8.269, 6.333, 16.577], [6.968, 10.152, 12.106], [8.763, 9.449, 14.998], [2.585, 6.953, 15.179], [3.585, 2.739, 15.071], [2.014, 10.128, 16.185], [2.073, 5.624, 16.986], [0.696, 10.045, 18.967], [10.365, 2.992, 15.842], [9.259, 8.252, 17.024], [3.181, 4.917, 20.682], [0.69, 6.606, 18.902], [4.699, 8.372, 19.134], [4.801, 7.566, 14.502], [3.15, 8.274, 20.746]]}, "structure_after_r2SCAN": {"cell_angstrom": [10.5, 10.5, 30.0], "elements": "O Si Si O O Si Si O O Si O O O O O O Si Si O O O O O Si O O O O O Si O O Si Si Si O O O O O Si O Si O O Si O Si O O O O O O Si Si Si O Si O Si O O O O O Si Si Si O O O O O Hf O O O O O Hf O Hf O Hf O O O O Hf O O O O O Hf O Hf Hf O Hf O O Hf Hf O O O O Hf O O Hf O O Hf Hf O Hf Hf O Hf Hf O O O Hf O O O O Hf O Hf O O Hf Hf O O O O O O O O O Pb O Pb O Pb Pb Ce O Pb O O O Ce Pb O", "tags": "100010010110110111110011000011111010011100101100100110011100101100100111222212212121221211222221122221211212112212211212111111212112211222111111111111111111111111", "positions_angstrom": [[10.059, 2.745, 13.314], [0.858, 0.258, 6.729], [0.683, 7.931, 6.381], [0.767, 7.976, 8.011], [7.624, 2.26, 12.824], [5.648, 7.048, 6.636], [1.409, 3.101, 6.794], [2.883, 6.933, 10.718], [6.904, 7.275, 5.583], [3.727, 1.632, 11.736], [0.53, 10.236, 12.418], [8.52, 2.298, 8.256], [7.109, 1.545, 10.34], [5.24, 1.586, 12.21], [2.857, 6.079, 8.101], [2.982, 0.205, 12.078], [1.457, 7.508, 14.12], [6.764, 1.244, 11.886], [9.9, 8.705, 9.792], [1.896, 9.197, 10.336], [10.346, 3.455, 6.536], [1.143, 9.414, 5.847], [2.929, 2.61, 12.76], [8.812, 3.345, 12.46], [4.306, 6.373, 5.98], [8.108, 4.556, 7.035], [7.948, 8.412, 7.668], [8.141, 2.042, 5.783], [7.66, 7.864, 10.912], [7.887, 2.778, 9.674], [9.768, 6.645, 11.447], [1.024, 2.243, 10.89], [4.372, 6.721, 11.426], [8.178, 8.204, 6.047], [6.499, 8.927, 11.085], [1.36, 10.481, 8.252], [1.685, 6.778, 5.853], [3.508, 2.073, 10.195], [6.227, 9.539, 9.618], [2.214, 8.227, 12.856], [8.206, 0.493, 6.337], [6.148, 6.028, 7.784], [5.088, 9.993, 15.992], [6.993, 0.261, 7.432], [5.947, 9.98, 18.862], [1.876, 9.494, 11.91], [1.627, 2.932, 8.381], [8.802, 3.104, 6.86], [8.484, 7.313, 13.897], [5.395, 8.51, 7.365], [6.852, 3.969, 9.286], [3.961, 9.871, 14.795], [4.804, 5.752, 10.136], [9.749, 0.4, 6.851], [2.838, 5.842, 6.507], [2.102, 2.904, 9.91], [9.015, 7.353, 10.186], [4.412, 6.027, 12.844], [6.639, 9.308, 8.1], [1.596, 1.596, 6.161], [9.418, 6.339, 13.008], [2.412, 4.269, 6.221], [5.168, 8.17, 11.608], [8.904, 3.34, 10.834], [9.667, 7.594, 5.858], [8.064, 9.692, 5.342], [3.207, 5.746, 9.648], [0.899, 9.18, 9.102], [7.376, 5.182, 8.352], [8.489, 6.162, 9.144], [4.753, 0.893, 16.819], [2.423, 4.458, 10.185], [4.389, 6.425, 22.679], [4.059, 8.175, 24.49], [2.91, 9.925, 24.064], [6.868, 4.675, 24.443], [8.273, 4.66, 20.571], [9.312, 8.178, 24.487], [6.91, 9.929, 22.484], [1.577, 1.36, 14.816], [0.246, 1.175, 22.957], [8.256, 8.152, 20.368], [5.503, 4.674, 22.965], [5.72, 6.242, 18.846], [2.913, 2.925, 24.061], [1.615, 4.681, 24.44], [0.731, 8.653, 14.979], [6.916, 6.419, 22.482], [8.58, 10.119, 18.798], [7.213, 9.939, 20.379], [4.386, 2.925, 22.67], [4.385, 9.928, 22.679], [9.638, 6.429, 22.674], [1.614, 1.175, 24.43], [9.311, 4.681, 24.49], [1.75, 9.776, 20.37], [8.592, 2.838, 18.798], [8.166, 6.426, 24.067], [5.501, 1.178, 22.968], [9.309, 1.171, 24.485], [8.165, 2.926, 24.072], [3.645, 4.392, 17.183], [1.661, 2.929, 22.477], [1.798, 3.083, 20.374], [4.442, 4.598, 19.06], [6.916, 2.926, 22.485], [5.745, 4.613, 20.839], [9.637, 2.929, 22.681], [0.426, 8.152, 20.772], [9.727, 1.198, 19.282], [9.631, 9.926, 22.669], [6.87, 8.175, 24.435], [9.673, 4.654, 19.036], [1.661, 9.922, 22.476], [1.665, 6.425, 22.477], [7.134, 2.953, 20.355], [7.098, 6.374, 20.332], [4.055, 1.18, 24.489], [1.106, 1.605, 12.81], [2.913, 6.424, 24.065], [5.856, 3.032, 18.754], [4.797, 1.206, 18.836], [1.802, 6.479, 20.316], [9.923, 4.843, 16.927], [3.405, 2.588, 19.376], [8.402, 1.21, 20.762], [0.252, 4.68, 22.962], [0.602, 2.969, 18.762], [1.618, 8.177, 24.434], [8.677, 4.852, 13.05], [0.407, 6.323, 13.72], [8.164, 9.925, 24.066], [6.867, 1.18, 24.444], [9.6, 8.232, 18.828], [8.428, 6.305, 18.709], [4.058, 4.671, 24.484], [0.25, 8.179, 22.959], [5.499, 8.177, 22.965], [0.743, 1.188, 20.769], [6.566, 9.71, 15.493], [5.818, 8.162, 20.837], [5.792, 1.222, 20.761], [0.452, 4.708, 20.753], [3.322, -0.135, 19.31], [1.59, 3.951, 15.491], [4.545, 8.706, 16.924], [3.073, 6.426, 18.619], [8.109, 6.203, 16.364], [6.944, 10.138, 12.095], [8.78, 9.364, 14.907], [2.601, 6.843, 15.092], [3.536, 2.763, 15.084], [2.059, 10.044, 16.118], [1.888, 5.544, 16.811], [0.522, 9.878, 18.784], [10.275, 2.781, 15.845], [9.124, 8.098, 16.868], [2.976, 4.777, 20.501], [0.495, 6.458, 18.737], [4.511, 8.224, 18.978], [4.844, 7.442, 14.477], [2.943, 8.13, 20.578]]}, "run_times": ["melt and quench of 2 cells with the learned potential PET-MAD, 64 runs (162 atoms): 2,190 to 7,304 s each on 4 vCPUs (AMD EPYC, Intel Xeon).", "r²SCAN relaxation, 128 runs (162 atoms): 320 to 14,587 s each on 16 vCPUs (AMD EPYC, Intel Xeon).", "HSE06 single point, 3 runs (162 atoms): 591 to 923 s each on 16 vCPUs (AMD EPYC)."]}